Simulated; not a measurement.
{"formula": "Ca2CoRu3B4", "space_group": "P-4m2", "property": "orbital make-up of the electronic states", "method": {"name": "r²SCAN, with Löwdin's projections of the states", "program": "our DFT code", "known_error": "In our tests on 61 crystals, our DFT code and VASP agreed within 0.05 eV on a centre and 1 point on a share nine times in ten, but another choice of orbitals often changes a share by 10 to 60% of itself, and typically moves a centre by 0.1 eV, or by 0.3 for an early metal's d and 0.7 for a metal's p."}, "notes": ["Our DFT code projects the states on free atoms' orbitals, made orthogonal by Löwdin's method, and our own script averages over energy, so counts and shares are approximate.", "A shell's centre is the mean energy of the middle 80% of its filled states, over all its element's atoms, and its marks are the means around their 10% and 90% points. Its count includes its share of the bonds, so a formally empty shell has one too.", "Energies are from the Fermi level, and states are counted down to −12 eV, or −17 for B 2p. A shell may have gaps between its marks, so its centre is a mean and needn't be a level. Weight in a distant band can pull a mark far out, and the centre too.", "Densities of states are of both spins, and are converged to about 5%, except beside narrow peaks and in dips. Those at the Fermi level are averaged over about 0.1 eV, so beside a steep edge they take in its tail.", "The rest of the states lies in shells that aren't named, such as most elements' outer s, or in no orbital, as between the atoms. Most metals' empty p shells aren't projected on, so their neighbours' counts and shares take in part of that weight.", "The empty d shell of Ca is projected on for the shares, and not for the counts.", "The d shell of Ca is wide enough to take in part of the neighbours' states, so its weight at the Fermi level can be too high.", "The remaining notes are on the crystal's structure and ground state.", "r²SCAN puts the magnetic metals Cr, Fe and Co too low in energy beside many of their compounds, so one that has been made can seem unstable, most of all where that element is among its competing phases."], "values": {"filled_shells": {"Co 3d": {"electrons_per_atom": 7.9, "centre_eV": -1.84, "lower_mark_eV": -3.9, "upper_mark_eV": -0.6}, "Ru 4d": {"electrons_per_atom": 7.4, "centre_eV": -3.03, "lower_mark_eV": -6.1, "upper_mark_eV": -0.8}, "B 2p": {"electrons_per_atom": 2.4, "centre_eV": -3.48, "lower_mark_eV": -5.5, "upper_mark_eV": -1.7}}, "states_at_the_fermi_level_per_eV_per_atom": 0.34, "mean_states_per_eV_per_atom_in_ranges_from_the_fermi_level": {"−1.5 to 0 eV": 0.7, "−0.3 to 0 eV": 0.5, "0 to 0.3 eV": 0.37, "0 to 1.5 eV": 0.34}, "shares_at_the_fermi_level_percent": {"Ru 4d": 53, "Co 3d": 15, "B 2p": 14, "Ca 3d": 10, "the rest": 9}, "states_at_the_fermi_level_per_eV_per_atom_of_its_element": {"Ca 3d": 0.18, "Co 3d": 0.51, "Ru 4d": 0.6, "B 2p": 0.12}}, "structure": {"cell": {"a": 3.892, "c": 9.791}, "sites": [["Ca", "2g", 0, 0.5, 0.2453], ["Co", "1a", 0, 0, 0], ["Ru", "1b", 0.5, 0.5, 0], ["Ru", "1c", 0.5, 0.5, 0.5], ["Ru", "1d", 0, 0, 0.5], ["B", "2g", 0, 0.5, 0.5699], ["B", "2g", 0, 0.5, 0.936]], "relaxed_in": "r²SCAN", "starting_structure": "a calculated one, made by putting other elements into a structure from the Materials Project or the Crystallography Open Database and relaxing it with the learned potential PET-OMat"}, "ground_state": {"method": "r²SCAN", "program": "our DFT code", "energy_above_hull_meV_per_atom": 27, "magnetic_order": "none"}, "notes_on_the_results": {"notes": ["Within 1.5 eV of the Fermi level the density of states, per eV and atom and averaged over about 0.1 eV, is highest (1.23) at −1.35 eV. It stays above half of that from −2.28 to −0.88 eV, which reaches beyond those 1.5 eV. Within 1.5 eV of the Fermi level it is lowest (0.21) at +1.05 eV."]}, "run_times": {"this_property": ["Our DFT code, r²SCAN single point with density of states, 2 runs (10 atoms, 324 k-points, 2,023-point k-mesh for the density of states): 23 to 26 s each on 16 vCPUs (AMD EPYC).", "Of these, the runs added for the analysis of the shells (methods run: r²SCAN) used 6.1 vCPU-minutes.", "Of these, the runs added for the analysis of the Fermi level (methods run: r²SCAN) used 6.9 vCPU-minutes.", "A calculation may also rest on runs that weren't added for it."]}}